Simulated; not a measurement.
{"formula": "NbV2B4", "space_group": "Immm", "property": "Bader charges", "method": {"name": "r²SCAN, with Bader's analysis of the density", "program": "our DFT code", "known_error": "In our tests on over 100 crystals, our DFT code's and VASP's mean charges of an element differed by 0.01 e in the median, and by about 0.3 e at most, in perchlorates, where our DFT code's match a calculation with all the electrons."}, "notes": ["Sites are numbered by element in the order of the structure's list, and are given only where an element's atoms differ by 0.05 e or more.", "A Bader charge is not an oxidation state: in a salt it's usually smaller, and in an alloy it also counts how the atoms share the space.", "Our own script averages the atoms' charges, and gives any maximum of the density on a bond between two like atoms of a non-metal or metalloid to those atoms.", "Electrons between the atoms, as in an electride, count as an atom's unless the density has a maximum there."], "structure": {"cell": {"a": 3.033, "b": 3.148, "c": 13.382}, "sites": [["Nb", "2a", 0, 0, 0], ["V", "4j", 0.5, 0, 0.1883], ["B", "4i", 0, 0, 0.4304], ["B", "4j", 0.5, 0, 0.3592]], "relaxed_in": "r²SCAN", "starting_structure": "a calculated one from the Alexandria database"}, "values": {"mean_charges_e": {"Nb": 1.45, "V": 1.11, "B": -0.92}, "charges_of_unlike_sites_e": {"B1": -0.87, "B2": -0.97}, "mean_basin_volumes_Å3": {"Nb": 10.8, "V": 9.2, "B": 8.7}}, "ground_state": {"method": "r²SCAN", "program": "our DFT code", "energy_above_hull_meV_per_atom": 13, "magnetic_order": "none"}, "run_times": {"this_property": ["Our DFT code, r²SCAN single point with Bader charges (7 atoms, 1,600 k-points): 23 s on 4 vCPUs (AMD EPYC)."]}}